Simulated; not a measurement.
{"formula": "Ba5IrIn", "space_group": "C2/c", "property": "Bader charges", "method": {"name": "r²SCAN, with Bader's analysis of the density", "program": "our DFT code", "known_error": "In our tests on over 100 crystals, our DFT code's and VASP's mean charges of an element differed by 0.01 e in the median, and by about 0.3 e at most, in perchlorates, where our DFT code's match a calculation with all the electrons."}, "notes": ["Sites are numbered by element in the order of the structure's list, and are given only where an element's atoms differ by 0.05 e or more.", "A Bader charge is not an oxidation state: in a salt it's usually smaller, and in an alloy it also counts how the atoms share the space.", "Our own script averages the atoms' charges, and gives any maximum of the density on a bond between two like atoms of a non-metal or metalloid to those atoms.", "The values leave out spin–orbit coupling.", "The remaining notes are on the crystal's structure and ground state.", "r²SCAN can give a metal moments that are too large, or that the real one lacks, and can choose the wrong order."], "caution": "Some of these results are doubtful; see the notes after them.", "values": {"mean_charges_e": null}, "structure": {"cell": {"a": 9.634, "b": 13.455, "c": 10.885, "beta": 105.84}, "sites": [["Ba", "4e", 0, 0.0999, 0.25], ["Ba", "8f", 0.1261, 0.191, 0.6159], ["Ba", "8f", 0.1866, 0.4307, 0.9698], ["Ir", "4a", 0, 0, 0], ["In", "4e", 0, 0.3727, 0.25]], "relaxed_in": "r²SCAN", "starting_structure": "a calculated one from the Alexandria database"}, "ground_state": {"method": "r²SCAN", "program": "our DFT code", "energy_above_hull_meV_per_atom": 51, "magnetic_order": "antiferromagnetic"}, "notes_on_the_results": {"notes": ["A run for this analysis departs from the ground state's: a moment differs by 0.24 μB. So one of the two isn't converged, or they are in different states. For that reason its figures, which follow, don't count as the crystal's values.", "Bader charges, in e, as each element's mean: Ba +0.83, Ir −2.08 and In −2.05.", "Where an element's atoms differ, their charges by site are: Ba1 +0.94, Ba2 +0.68 and Ba3 +0.91.", "The atoms' regions have mean volumes, in Å³, of: Ba 43.7, Ir 44.6 and In 76.5."]}, "run_times": {"this_property": ["Our DFT code, r²SCAN single point with Bader charges, 2 runs (28 atoms, 72 k-points, spin-polarised): 3.0 to 13 min each on 16 vCPUs."]}}